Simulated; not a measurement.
{"formula": "Sc3FeRu2", "space_group": "P4/mmm", "property": "electric field gradients and quadrupole couplings", "method": {"name": "r²SCAN", "program": "dft", "known_error": "In our tests on 74 crystals, none a known magnet or with a U, 83 quadrupole couplings lay typically 10% from the measured ones, but small ones can be far off, and in four salts with nearly degenerate d orbitals Fe's Mössbauer splittings were mostly 1.6 to 3 times too large."}, "notes": ["The gradients are for atoms at rest. Vzz is the tensor's principal value of largest size. A coupling is the size of eQVzz/h, for the isotope's tabulated quadrupole moment Q (Stone, IAEA, INDC(NDS)-0833, 2021). A site's number counts its element's sites in the structure's order.", "The gradients are those of the magnetic state, whose order, uneven filling of the orbitals or slight distortion can give a site a gradient or an asymmetry that the structure's symmetry forbids. Where it makes a site's atoms differ, the largest is given. An NQR line leaves out the hyperfine field of that order, which would split it.", "The remaining notes are on the crystal's structure and ground state.", "r²SCAN puts the magnetic metals Cr, Fe and Co too low in energy beside many of their compounds, so one that has been made can seem unstable, most of all where that element is among its competing phases.", "r²SCAN can give a metal moments that are too large, or that the real one lacks, and can choose the wrong order."], "caution": "Some of these results are doubtful; see the notes after them.", "values": {"sites": {"Sc1": {"Vzz_1e21_V_per_m2": -0.23, "asymmetry": 0.0, "Vzz_axis": "along c (towards a neighbouring Sc)", "isotope": "45Sc", "quadrupole_coupling_size_MHz": 1.22, "highest_NQR_line_MHz": 0.262}, "Sc2": {"Vzz_1e21_V_per_m2": 2.22, "asymmetry": 0.0, "Vzz_axis": "along c", "isotope": "45Sc", "quadrupole_coupling_size_MHz": 11.8, "highest_NQR_line_MHz": 2.54}, "Fe": {"Vzz_1e21_V_per_m2": 6.27, "asymmetry": 0.0}, "Ru": {"Vzz_1e21_V_per_m2": -1.37, "asymmetry": 0.0, "isotope": "101Ru", "quadrupole_coupling_size_MHz": 15.2, "highest_NQR_line_MHz": 4.57}}}, "structure": {"cell": {"a": 3.276, "c": 9.3}, "sites": [["Sc", "1a", 0, 0, 0], ["Sc", "2g", 0, 0, 0.33], ["Fe", "1d", 0.5, 0.5, 0.5], ["Ru", "2h", 0.5, 0.5, 0.1768]], "relaxed_in": "r²SCAN", "starting_structure": "a calculated one from the Alexandria database"}, "ground_state": {"method": "r²SCAN", "program": "dft", "energy_above_hull_meV_per_atom": 90, "magnetic_order": "antiferromagnetic"}, "notes_on_the_results": {"notes": ["At Fe and Ru, a coarser mesh of k-points may change the gradient by up to a quarter, or by 0.04 × 10²¹ V/m² where it is small."]}, "run_times": {"this_property": ["r²SCAN single point with electric field gradients, 2 runs (12 atoms, spin-polarised): 11 s (484 k-points) and 28 s (968 k-points) on 16 vCPUs (AMD EPYC)."]}}